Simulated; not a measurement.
{"formula": "RbPrIn2Br6", "space_group": "R3", "property": "relaxed structure and formation energy", "method": {"name": "r²SCAN+rVV10", "program": "our DFT code"}, "notes": ["A learned potential took the relaxation's first steps, and DFT finished it. No distortion of lower symmetry was looked for, except any that an order of spins or orbitals brings, so the crystal may be unstable against one.", "The hull is built from a list of measured and predicted phases of these elements, in the same method. Most of those were relaxed by a learned potential and then loosely by DFT, which in a few left the potential's cell as it was.", "A label such as In1 counts that element's sites, in the structure's order.", "Our list of phases has no other structure of this formula, so none was compared.", "Pr is calculated as trivalent, with its 4f electrons held in the core, so their moment and levels are left out. Its PAW file is pslibrary's, regenerated with an added f projector that was set by agreement with VASP.", "Holding 4f in the core leaves false steps in formation energy from one lanthanide to the next. The energy above the hull mostly cancels these steps. A frozen 4f shell overstates the lanthanides' contraction. In our r²SCAN tests against measured cells, insulators' volumes were typically 2% too large with Pr or Nd and 1 to 2% too small with Dy to Tm, against 0.5% too large with Y, La or Lu.", "The gap in r²SCAN+rVV10 is usually too narrow, but the 4f levels that are left out, above all Pr's and Tb's, can really lie inside a wide gap, and make the real one narrower still."], "caution": "Some of these results are doubtful; see the notes after them.", "structure": {"cell": {"a": 8.367, "c": 18.758}, "sites": [["Rb", "3a", 0, 0, 0], ["Pr", "3a", 0, 0, 0.471], ["In", "3a", 0, 0, 0.2469], ["In", "3a", 0, 0, 0.767], ["Br", "9b", 0.0191, 0.7469, 0.3666], ["Br", "9b", 0.0027, 0.3988, 0.2115]], "relaxed_in": "r²SCAN+rVV10", "before_relaxation": {"source": "a calculated one from the Alexandria database", "space_group": "R3", "cell": {"a": 8.286, "c": 21.534}, "sites": [["Rb", "3a", 0, 0, 0], ["Pr", "3a", 0, 0, 0.4887], ["In", "3a", 0, 0, 0.2898], ["In", "3a", 0, 0, 0.7971], ["Br", "9b", 0.0116, 0.733, 0.3994], ["Br", "9b", 0.0149, 0.3847, 0.2249]]}}, "values": {"formation_energy_eV_per_atom": -1.509, "energy_above_hull_meV_per_atom": 85, "band_gap_eV": 3.34, "gap_is_direct": false, "least_direct_gap_eV": 3.51, "density_g_per_cm3": 4.1, "volume_Å3_per_atom": 37.91, "magnetic_order_without_4f_moments": "none", "dimensions_of_bonding": 3, "is_polar": true, "nearest_neighbours_Å": {"Pr–Br": 2.9, "In–Br": 3.14, "Rb–Br": 3.29}, "neighbours": {"Rb": "6 Br (3 at 3.29 and 3 at 3.45 Å)", "Pr": "6 Br (3 at 2.90 and 3 at 2.95 Å) [PrBr₆ octahedron, angles 81 to 99°]", "In1": "6 Br (3 at 3.14 and 3 at 3.39 Å)", "In2": "6 Br (3 at 3.27 and 3 at 3.32 Å)", "Br1": "1 Pr at 2.95 Å, 2 In at 3.14 and 3.27 Å and 1 Rb at 3.29 Å", "Br2": "1 Pr at 2.90 Å, 2 In at 3.32 and 3.39 Å and 1 Rb at 3.45 Å"}, "lowest_mixture_of_other_formulas": [{"formula": "PrIn2Br5", "space_group": "Pnma", "share_of_atoms": 0.4, "formation_energy_eV_per_atom": -1.471, "structure_is_from": "Alexandria"}, {"formula": "Rb2PrBr5", "space_group": "Pnma", "share_of_atoms": 0.4, "formation_energy_eV_per_atom": -2.143, "structure_is_from": "the Materials Project"}, {"formula": "InBr", "space_group": "Cmcm", "share_of_atoms": 0.2, "formation_energy_eV_per_atom": -0.741, "structure_is_from": "the Materials Project"}], "energy_above_that_mixture_meV_per_atom": 85}, "notes_on_the_results": {"notes": ["The crystal's relaxation moved far from the starting structure.", "Through its 6 Br, Pr shares a face with 1 In, edges with 3 In, and corners with 3 In. Through its 6 Br, In1 shares a face with 1 Pr, and corners with 3 Pr and 6 In (In–Br–In 112 to 137°). Through its 6 Br, In2 shares edges with 3 Pr, and corners with 6 In (In–Br–In 112 to 137°). That count leaves out Rb.", "The formation energy is relative to bcc Rb, double hcp Pr, fcc In and solid Br₂.", "No moments survive from a start with parallel spins.", "The band gap is indirect, from Γ to a point near k = (0.52, −0.36, 0.89). The least direct gap lies at a point near k = (0.41, −0.26, 1.11). Here k is in the reciprocal axes of the conventional cell."], "on_the_method": {"known_error": "On compounds with a large volume per atom in our tests, it missed measured formation enthalpies by 0.06 eV per atom and volumes by 1.7% on average. Its competing phases and elements may have used any of our builds. Put on one zero, their energies agreed within 0.13 meV per atom in nine of ten, but about one magnetic run in fifty ended in another state."}}, "run_times": {"relaxation_and_ground_state": ["The learned potential PET-OMat, first guess at the structure, which DFT may not use (10 atoms): 10 s on 4 vCPUs (AMD EPYC).", "Our DFT code, r²SCAN+rVV10 single point (10 atoms, 3×3×3 k-mesh, spin-polarised): 8 s on 4 vCPUs (AMD EPYC).", "Our DFT code, r²SCAN+rVV10 relaxation, 2 runs (10 atoms): 5 s (98 k-points, 2 steps) and 12 s (3×3×3 k-mesh, 9 steps) on 16 vCPUs (AMD EPYC).", "Our DFT code, r²SCAN+rVV10 relaxation (10 atoms, 3×3×3 k-mesh, 2 steps): 6 s on 4 vCPUs (AMD EPYC).", "Our DFT code, r²SCAN+rVV10 single point with band energies, 2 runs (10 atoms, 3×3×3 k-mesh): 5 s (bands at 47 k-points) and 5 s (bands at 56 k-points) on 16 vCPUs (AMD EPYC).", "Our DFT code, r²SCAN+rVV10 single point with band energies (10 atoms, 3×3×3 k-mesh, bands at 15 k-points): 9 s on 4 vCPUs (AMD EPYC).", "Together these used 9.4 vCPU-minutes."]}}